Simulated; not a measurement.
{"formula": "CaBiRu2O7", "space_group": "Fd-3m", "property": "random alloy", "of": {"alloy": "(Ca1-xBix)2Ru2O7", "x": 0.5}, "method": {"name": "r²SCAN on a special quasirandom cell of 88 atoms, at 0 K and without the entropy of mixing", "program": "The DFT code, and icet 4.0 for the arrangement", "known_error": "We have no test on such alloys, and in our tests on eight alloys of two metals, the mixing energy missed the measured or fitted one by 17 meV per atom on average, and by 48 in Cu–Au."}, "notes": ["In our tests on metals, r²SCAN made strong magnets' moments 14% too large on average, and gave moments to many that have no magnetic order, which can also shift a mixing energy.", "Without a U, r²SCAN's gap in a compound with moments on an open d shell can be several times too narrow, or missing.", "Spin–orbit coupling is left out, though it is strong on Ru, and can change or remove the moments, and with them the order and any gap.", "The distances are means over each shared site's 2 nearest atoms."], "structure": {"origin_choice": 2, "cell": {"a": 10.254}, "sites": [[{"Ca": 0.5, "Bi": 0.5}, "16c", 0, 0, 0], ["Ru", "16d", 0.5, 0.5, 0.5], ["O", "8a", 0.125, 0.125, 0.125], ["O", "48f", 0.4257, 0.125, 0.125]], "relaxed_in": "r²SCAN", "starting_structure": "one between the relaxed Ca2Ru2O7 and Bi2Ru2O7, both begun in the structure of Ca2Ru2O7, which is a calculated one from the Materials Project"}, "values": {"mixing_energy_meV_per_atom": -45.8, "interaction_parameter_eV_per_shared_site": -1.008, "formation_energy_eV_per_atom": -1.646, "net_spin_moment_μB_per_atom": 0.0, "mean_sizes_of_spin_moments_in_atomic_spheres_μB": {"Ru": 1.16}, "density_g_per_cm3": 6.94, "volume_Å3_per_atom": 12.25, "volume_above_vegards_law_percent": -0.3, "mean_nearest_neighbour_distances_Å": {"Ca–O": 2.21, "Bi–O": 2.24}}, "ground_state": {"method": "r²SCAN", "program": "dft", "energy_above_hull_meV_per_atom": 0}, "notes_on_the_results": {"notes": ["The cell has no gap in r²SCAN, so HSE06 wasn't run.", "By a learned potential, Bi2Ru2O7 would distort in this structure and gain 2 meV per atom. Its energy and volume leave that out, while the alloy's cell was free to distort, so the mixing energy may be too low, and the departure from Vegard's law may be the distortion's.", "Among measured and predicted phases the hull is of CaBi3Ru4O14 (C2) and Ca3BiRu4O14 (R-3m), and lies 45 meV per atom below the end members in this structure, from which the mixing energy is taken. The alloy lies below that hull.", "The mixing energy takes the end members on the cell's own k-points, and would be −45.8 meV per atom with them on their usual meshes. In our tests on small cells of metals, the k-points left errors of up to 4 meV per atom in the mixing energy.", "The cell's spins were started in the antiferromagnetic order that was found for Ca2Ru2O7. No other start was tried, so a lower state may exist, and a real alloy's spins may be disordered. The mixing energy is taken from each end member's own lowest state, which for Bi2Ru2O7 is antiferromagnetic.", "The structure is the supercell's average, in Ca2Ru2O7's symmetry, and the atoms lie up to 0.18 Å from its sites. A learned potential took the relaxation's first steps, and DFT finished it.", "The formation energy is relative to rhombohedral Bi, fcc Ca, hcp Ru and O₂ molecules."]}, "run_times": {"this_property": ["r²SCAN single point, 4 runs (22 atoms): from 7 s (5×5×5 k-mesh, light settings) to 15 s (4×4×4 k-mesh, spin-polarised) on 4 vCPUs (AMD EPYC), summing to 46 s.", "r²SCAN single point, 9 runs (spin-polarised): from 14 s (22 atoms, 5×5×5 k-mesh, light settings) to 30 s (44 atoms, 245 k-points) on 16 vCPUs, summing to 3.0 min.", "r²SCAN relaxation, 3 runs (spin-polarised): from 15 s (22 atoms, 6×6×6 k-mesh, 5 steps) to 71 s (44 atoms, 72 k-points, 6 steps) on 16 vCPUs (AMD EPYC), summing to 2.5 min.", "r²SCAN single point with band energies, 3 runs (44 atoms, 72 k-points, spin-polarised): from 40 s (bands at 7 k-points) to 1.7 min (bands at 32 k-points) on 16 vCPUs, summing to 3.4 min.", "The learned potential PET-MAD, first guess at the structure, which DFT may not use (22 atoms): 12 s on 4 vCPUs (Intel Xeon).", "r²SCAN single point, 11 runs (22 atoms): from 8 s (128 k-points, light settings) to 22 s (4×4×4 k-mesh, spin-polarised) on 4 vCPUs (AMD EPYC), summing to 2.6 min.", "r²SCAN single point, 9 runs (spin-polarised): from 10 s (22 atoms, 5×5×5 k-mesh, light settings) to 13 min (88 atoms, 100 k-points) on 16 vCPUs, summing to 19 min.", "r²SCAN relaxation, 7 runs (spin-polarised): from 12 s (22 atoms, 5×5×5 k-mesh, 5 steps) to 16 min (88 atoms, 45 k-points, 7 steps) on 16 vCPUs (AMD EPYC), summing to 18 min.", "r²SCAN relaxation, 2 runs (22 atoms, 4×4×4 k-mesh): 12 s (2 steps) and 15 s (6 steps) on 4 vCPUs (AMD EPYC).", "r²SCAN single point with band energies (22 atoms, 432 k-points, bands at 153 k-points, spin-polarised): 52 s on 16 vCPUs (AMD EPYC).", "The learned potential PET-OMat, relaxations of the shaken end members, with the choice of their supercell (88 atoms): 63 s on 4 vCPUs (Intel Xeon).", "icet and the learned potential PET-OMat, search for a special quasirandom structure, and its relaxation to start DFT from (88 atoms): 34 s on 4 vCPUs (Intel Xeon).", "r²SCAN relaxation, unconverged (88 atoms, 45 k-points, spin-polarised, 6 steps): 17 min on 16 vCPUs (AMD EPYC).", "Together these used 17 vCPU-hours.", "Its runs, timed or not, include those on its pure end members."]}}